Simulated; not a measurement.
{"formula": "BaNi2P2", "space_group": "Fddd", "property": "band gap", "method": {"name": "HSE06, without phonons or spin–orbit coupling", "program": "dft", "known_error": "In our tests HSE06 closed several narrow gaps, of up to 0.3 eV, and an optical one of 0.75 eV. A zero can also be false where the real crystal has a lower symmetry."}, "caution": "The crystal's structure or ground state is in some doubt; see the notes after the results.", "structure": {"origin_choice": 2, "cell": {"a": 6.487, "b": 10.595, "c": 10.511}, "sites": [["Ba", "8a", 0.125, 0.125, 0.125], ["Ni", "16f", 0.125, 0.4986, 0.125], ["P", "16g", 0.125, 0.125, 0.4542]], "relaxed_in": "r²SCAN", "starting_structure": "a calculated one from the Alexandria database"}, "values": {"band_gap_eV": 0.0}, "measured": ["Measured on BaNi2P2 (I4/mmm): band gap 0 eV (a metal, no gap).", "Measured on BaNi2P2 (122 type, I4/mmm): band gap 0 eV (a metal, no gap)."], "ground_state": {"method": "r²SCAN", "program": "dft", "energy_above_hull_meV_per_atom": 29, "band_gap_eV": 0.0, "magnetic_order": "none"}, "notes_on_the_results": {"notes": ["The remaining notes are on the crystal's structure and ground state.", "The crystal lies 29 meV per atom above another structure of this formula, one from the Materials Project in space group I4/mmm."]}, "run_times": {"this_property": ["HSE06 single point with band energies (10 atoms, 105 k-points, bands at 14 k-points): 31 s on 16 vCPUs (AMD EPYC)."]}}